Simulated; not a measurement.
{"formula": "BaLaAgTeS2", "space_group": "Cmcm", "property": "Seebeck coefficient against doping and temperature", "of": {"carriers": "holes"}, "method": {"name": "Boltzmann equation at a constant relaxation time, on HSE06's bands with spin–orbit coupling, as our own script fitted them to its levels and r²SCAN's", "program": "The DFT code and BoltzTraP2 26.3.1", "known_error": "In our only tests with gaps over 1 eV in r²SCAN, on three oxides and TiCoSb, whose gaps reach 2.2 eV, it fell short of all 14 measured coefficients, typically by a third. Our checks add no k-points between the lines that a note describes, so a value can occasionally be off by several times what they show, above all where many bands cross near an edge, as in a supercell."}, "notes": ["Each mass is that of one parabolic band with as many holes and the same conductivity or Seebeck coefficient.", "While one sign of carrier conducts, the coefficient depends on how the relaxation time changes with energy, and not on its length. The second set of values has scattering in proportion to the density of states, which in doped crystals missed measurements by more, nearly always falling short, and sometimes had the wrong sign.", "The highest power factor is sought among the dopings of 10¹⁷ to 10²¹ per cm³ that give the coefficient the carriers' own sign, and leave the Fermi level within 0.5 eV of the gap.", "Doping only moves the Fermi level in the static crystal's bands, which is crude at 10²¹ per cm³. Phonon drag and polarons are left out, and whether the crystal can be so doped or so heated isn't calculated.", "The remaining notes are on the crystal's structure and ground state.", "r²SCAN+rVV10 puts Cu's and Ag's filled d levels too high, so such a compound's gap is typically 0.6 to 1.1 eV too narrow, and can close."], "caution": "Some of these results are doubtful; see the notes after them.", "values": {"net_doping_per_cm3": [1e+18, 1e+19, 1e+20, 1e+21], "seebeck_coefficient_microvolt_per_K": {"300 K": [531, 334, 143, 22], "600 K": [598, 400, 204, 47], "900 K": [638, 440, 243, 75]}, "seebeck_coefficient_with_scattering_by_density_of_states_microvolt_per_K": {"300 K": [498, 304, 126, 4], "600 K": [573, 375, 180, 12], "900 K": [609, 410, 213, 29]}, "seebeck_coefficient_by_axis_microvolt_per_K": {"a": {"300 K": [533, 336, 145, 23], "600 K": [602, 403, 208, 50], "900 K": [642, 444, 247, 76]}, "b": {"300 K": [null, null, null, null], "600 K": [null, null, null, null], "900 K": [null, null, null, null]}, "c": {"300 K": [527, 329, 137, null], "600 K": [585, 387, 189, 28], "900 K": [620, 422, 224, 65]}}, "conductivity_over_relaxation_time_1e18_per_ohm_m_s": {"300 K": [0.044, 0.44, 4.2, 27], "600 K": [0.039, 0.39, 3.8, 26], "900 K": [0.035, 0.35, 3.4, 24]}, "conductivity_over_relaxation_time_by_axis_1e18_per_ohm_m_s": {"a": {"300 K": [0.1, 1.0, 9.8, 69], "600 K": [0.093, 0.93, 9.0, 66], "900 K": [0.084, 0.84, 8.2, 62]}, "b": {"300 K": [null, null, null, null], "600 K": [null, null, null, null], "900 K": [null, null, null, null]}, "c": {"300 K": [0.03, 0.3, 2.8, null], "600 K": [0.025, 0.25, 2.3, 11], "900 K": [0.021, 0.2, 1.9, 11]}}, "undoped_seebeck_coefficient_microvolt_per_K": {"900 K": 24}, "undoped_seebeck_coefficient_with_scattering_by_density_of_states_microvolt_per_K": {"900 K": -174}, "undoped_seebeck_coefficient_by_axis_microvolt_per_K": {"a": {"900 K": 166}, "b": {"900 K": -1139}, "c": {"900 K": null}}, "undoped_conductivity_over_relaxation_time_1e18_per_ohm_m_s": {"900 K": 9.5e-05}, "undoped_conductivity_over_relaxation_time_by_axis_1e18_per_ohm_m_s": {"a": {"900 K": 0.0002}, "b": {"900 K": 1.7e-05}, "c": {"900 K": 6.3e-05}}, "undoped_carriers_of_each_sign_per_cm3": {"900 K": 1400000000000000.0}, "fermi_level_below_the_valence_band_top_eV": {"300 K": [-0.1, -0.04, 0.04, 0.28], "600 K": [-0.25, -0.13, 0.01, 0.27], "900 K": [-0.41, -0.23, -0.04, 0.26]}, "conductivity_mass_in_electron_masses": {"300 K": [0.64, 0.64, 0.67, 1.1], "600 K": [0.72, 0.72, 0.74, 1.1], "900 K": [0.81, 0.81, 0.84, 1.2]}, "seebeck_mass_in_electron_masses": {"300 K": [1.3, 1.3, 1.2, 0.72], "600 K": [1.1, 1.1, 1.1, 0.79], "900 K": [1.0, 1.0, 0.99, 0.86]}, "highest_power_factor_over_relaxation_time_1e10_W_per_m_K2_s": {"300 K": 8.8, "600 K": 16, "900 K": 22}, "doping_at_that_power_factor_per_cm3": {"300 K": 7e+19, "600 K": 1e+20, "900 K": 2e+20}, "seebeck_coefficient_at_that_power_factor_microvolt_per_K": {"300 K": 167, "600 K": 172, "900 K": 176}, "gap_of_these_bands_eV": 1.82}, "structure": {"cell": {"a": 4.296, "b": 14.664, "c": 11.53}, "sites": [["Ag", "4c", 0, 0.4837, 0.25], ["Ba", "4c", 0, 0.784, 0.25], ["La", "4a", 0, 0, 0], ["Te", "4c", 0, 0.1028, 0.25], ["S", "8f", 0, 0.3785, 0.0751]], "relaxed_in": "r²SCAN+rVV10", "starting_structure": "a calculated one from the Open Quantum Materials Database"}, "ground_state": {"method": "r²SCAN+rVV10", "program": "dft", "energy_above_hull_meV_per_atom": 91, "magnetic_order": "none"}, "notes_on_the_results": {"notes": ["The bands are r²SCAN's, corrected by a fit to HSE06's own levels at 36 k-points. Near the edges the fit misses a point that is left out of it by about 4 meV, on average.", "The bands have a gap of 1.82 eV, against a gap of 1.48 eV in r²SCAN with spin–orbit coupling. HSE06 places f bands only roughly, so these results would be unreliable if the narrow f bands of La lay near a band edge, which this calculation doesn't tell.", "Within 0.3 eV of their top, the valence bands have maxima at Γ (one valley).", "The sums count the calculated bands' states within 1.2 eV of the band edges, with BoltzTraP2's limit on the Fermi function's argument (fd._FD_XMAX) set to 60. For the second set, our script finds the mean squared velocity at each energy in bins of 0.005 meV, on up to eight randomly shifted k-meshes.", "BoltzTraP2 interpolated the bands from 239 k-points that symmetry leaves distinct, and misses further points near the edges by about 1 meV. The crystal's lattice planes lie up to 11.5 Å apart, so each k-point near a band edge was put on a line of 12 across the zone, at right angles to those planes. As a check, the sums were repeated with lines of half as many, and with a Fourier series that is smoother from one line to the next, each time with other random shifts. That changes the given tables of Seebeck coefficients and conductivities by 5% or less, with a coefficient's size taken as at least 86 μV/K and at most 500. Any that it changes by over 5%, or doesn't give, is null, as is an axis's coefficient wherever its conductivity is. So is any mass or power factor that rests on one, or itself changes by over 10%, or whose best doping isn't settled. The values along an axis are null wherever it conducts under 2% as well as the best, since the fit's errors of a few meV can exceed the bands' own dispersion along it.", "The undoped values hang on the gap, and the coefficient above all on the assumption that electrons and holes have the same relaxation time. At 900 K the two sets disagree even in its sign, so the bands alone don't settle it. At 900 K they hold only for a perfect crystal, since a real one's defects can outnumber so few carriers. At 300 and 600 K so few carriers cross the gap that they aren't given.", "The values without an axis are for grains of all orientations side by side. It can conduct under 5% as well along b as it does at best, so the coefficient there is of little use."]}, "run_times": {"this_property": ["r²SCAN single point, 2 runs (12 atoms): 10 s (24 k-points) and 16 s (120 k-points) on 4 vCPUs (AMD EPYC).", "r²SCAN single point with band energies (12 atoms, 24 k-points, bands at 56 k-points): 12 s on 16 vCPUs (Intel Xeon).", "r²SCAN single point with band energies (12 atoms, 24 k-points, bands at 8 k-points): 12 s on 4 vCPUs (AMD EPYC).", "r²SCAN+SOC single point with band energies, 5 runs (12 atoms, 24 k-points): from 13 s (bands at 6 k-points) to 37 s (bands at 28 k-points) on 16 vCPUs, summing to 2.2 min.", "Gaussian-process model of a hybrid's correction to the bands, 3 runs: 2 s each on 4 vCPUs (Intel Xeon), summing to 6 s.", "HSE06+SOC single point with band energies, 2 runs (12 atoms, 12 k-points, light settings): 84 s (bands at 12 k-points) and 4.1 min (bands at 18 k-points) on 16 vCPUs.", "r²SCAN+SOC single point with band energies, 2 runs (12 atoms, 24 k-points, bands at 58 k-points): 42 s each on 16 vCPUs (Intel Xeon).", "BoltzTraP2, band interpolation and Boltzmann transport, 3 runs (12 atoms, 8 bands): from 6 s to 8 s (both of those: 239 irreducible k-points) on 4 vCPUs (AMD EPYC), summing to 21 s.", "BoltzTraP2, band interpolation and search for valleys (12 atoms, 8 bands, 129 irreducible k-points): 3 s on 4 vCPUs (AMD EPYC).", "Together these used 2.6 vCPU-hours."]}}